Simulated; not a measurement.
{"formula": "Li2O2", "space_group": "C2/m", "property": "refractive index and optical absorption", "method": {"name": "r²SCAN by independent particles, moved to HSE06's gap, without excitons, local fields, phonons or spin–orbit coupling", "program": "dft", "known_error": "In our tests on 54 crystals with direct gaps over 1.2 eV, it missed the refractive index measured below the gap by 3% on average, while Abbe numbers were about a quarter too high, and absorption near the edge was often only half the measured."}, "notes": ["Local fields, which are strong in a molecule or a molecular ion, would lower the index most along its bonds, and can halve the birefringence.", "Coordinates of k are in the reciprocal axes of the conventional cell.", "The remaining notes are on the crystal's structure and ground state.", "The gap in r²SCAN is typically 20 to 30% too narrow, by our tests."], "caution": "The crystal's structure or ground state is in some doubt; see the notes after the results.", "values": {"refractive_index_at_long_wavelengths": 1.6, "electronic_permittivity": 2.57, "refractive_index_at_589_nm": 1.62, "refractive_index_at_589_nm_by_polarisation": {"along b": 1.5, "at 25° from a": 1.52, "at 47° from c": 1.83}, "birefringence_at_long_wavelengths": 0.321, "birefringence_at_589_nm": 0.338, "abbe_number": 47, "onset_of_direct_absorption_at_1_per_μm_eV": 5.13, "onset_above_band_gap_eV": 0.23, "onset_of_direct_absorption_at_10_per_μm_eV": 5.86, "direct_absorption_at_589_nm_per_μm": 0, "efficiency_of_an_ideal_solar_cell_0.5_μm_thick_by_direct_absorption_percent": 0.0}, "structure": {"cell": {"a": 5.631, "b": 3.473, "c": 3.885, "beta": 112.48}, "sites": [["Li", "4i", 0.2167, 0, 0.2509], ["O", "4i", 0.1133, 0, 0.6837]], "relaxed_in": "r²SCAN", "starting_structure": "a calculated one from the Alexandria database"}, "ground_state": {"method": "r²SCAN", "program": "dft", "energy_above_hull_meV_per_atom": 22, "magnetic_order": "none"}, "notes_on_the_results": {"notes": ["Every transition is moved up by 1.63 eV, which makes the least direct gap 5.12 eV, as in HSE06. The band gap in HSE06 is 4.90 eV, and without phonons nothing is absorbed between the two.", "The transition across r²SCAN's least direct gap, at the zone-boundary point k = (0, 0, 0.5), is weak: its Kane energy 2|p|²/m is 0.21 eV, as a mean over polarisations. No transition at that point up to 3.0 eV higher has a mean Kane energy of 1 eV.", "Some polarisation reaches 1 per μm at 5.12 eV, and at 5.54 eV all of them do, a spread of 0.43 eV. The first polarisation lies along b and the last perpendicular to the bc plane, 90° apart.", "Up to 12 eV, the mean ε₂, smoothed, has peaks of 1.6 at 6.6 eV and 4.0 at 11.5 eV.", "The onsets share the error of HSE06's gap. In our tests on crystals other than halides to which it gave 4 to 6 eV, HSE06 missed 14 measured band gaps by 0.4 eV on average, nearly always too narrow, and 28 edges of absorption by as much, either way.", "The remaining notes are on the crystal's structure and ground state.", "The crystal lies 22 meV per atom above another structure of this formula, one from the Materials Project in space group P6_3/mmc."]}, "run_times": {"this_property": ["HSE06 single point with band energies (4 atoms, 144 k-points, bands at 4 k-points): 4 s on 16 vCPUs (AMD EPYC).", "r²SCAN single point with independent-particle optics, 2 runs (4 atoms, 525 k-points): 4 s (1 k-point for the optics, 7 empty bands) and 38 s (10 empty bands) on 4 vCPUs (AMD EPYC).", "Together these used 3.9 vCPU-minutes."]}}